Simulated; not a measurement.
{"formula": "NiSO4·H2O", "space_group": "C2/c", "property": "shifts of the vibrations at Γ with pressure", "method": {"name": "harmonic modes at Γ, from force constants by displacements in r²SCAN+U, in cells with 2% less and more volume, with the shape and atoms relaxed, in the same magnetic order", "program": "The DFT code, with our own scripts for the modes and their slopes", "known_error": "We haven't tested a magnet's slopes against measurement, but in 14 insulators without moments, half of 62 measured slopes, all under 10 cm⁻¹ per GPa, were met within 0.4."}, "notes": ["A Grüneisen parameter is −d ln ν/d ln V, and a slope is that times the frequency over the bulk modulus, both at zero pressure and 0 K.", "In our tests, two codes' Grüneisen parameters differed by up to 0.15 for lines above 170 cm⁻¹, and mostly by up to 0.4 for those from 90 to 150, and none under 90 was compared. For a line near 90 cm⁻¹ that pressure softens fast, they were −5.9 and −4.4.", "Polar modes are taken at their transverse frequencies.", "The cell's angles change too, so the axes' changes needn't add up to the volume's.", "The remaining notes are on the crystal's structure and ground state.", "In our tests on oxides of divalent Mn or Ni, the gap in r²SCAN with a U was mostly too narrow, by up to 1.8 eV.", "r²SCAN+U can choose the wrong magnetic order, or give one to a crystal that really has none."], "values": {"highest_mode_slope_cm-1_per_GPa": -9.3, "highest_mode_gruneisen_parameter": -0.18, "least_gruneisen_parameter_of_modes_from_50_cm-1": -3.4, "modes": [{"frequency_cm-1": 64, "symmetry": "Bg", "allowed_in": "Raman", "gruneisen_parameter": -3.4, "slope_cm-1_per_GPa": -3.4, "kinetic_energy_and_motion": "O 90%; turns SO₄ groups"}, {"frequency_cm-1": 117, "symmetry": "Au", "allowed_in": "infrared", "gruneisen_parameter": -0.7, "slope_cm-1_per_GPa": -1.2, "kinetic_energy_and_motion": "O 62%, Ni 35%"}, {"frequency_cm-1": 120, "symmetry": "Bu", "allowed_in": "infrared", "gruneisen_parameter": 0.4, "slope_cm-1_per_GPa": 0.8, "kinetic_energy_and_motion": "O 77%, Ni 21%; turns SO₄ groups"}, {"frequency_cm-1": 130, "symmetry": "Bg", "allowed_in": "Raman", "gruneisen_parameter": 0.8, "slope_cm-1_per_GPa": 1.7, "kinetic_energy_and_motion": "O 79%, S 20%; shifts SO₄ groups"}, {"frequency_cm-1": 145, "symmetry": "Ag", "allowed_in": "Raman", "gruneisen_parameter": 1.3, "slope_cm-1_per_GPa": 3.0, "kinetic_energy_and_motion": "O 77%, S 23%; shifts SO₄ groups"}, {"frequency_cm-1": 187, "symmetry": "Bu", "allowed_in": "infrared", "gruneisen_parameter": 0.53, "slope_cm-1_per_GPa": 1.6, "kinetic_energy_and_motion": "Ni 57%, O 39%"}, {"frequency_cm-1": 189, "symmetry": "Bu", "allowed_in": "infrared", "gruneisen_parameter": 0.52, "slope_cm-1_per_GPa": 1.6, "kinetic_energy_and_motion": "Ni 48%, O 47%"}, {"frequency_cm-1": 203, "symmetry": "Au", "allowed_in": "infrared", "gruneisen_parameter": 0.84, "slope_cm-1_per_GPa": 2.7, "kinetic_energy_and_motion": "Ni 70%, O 26%"}, {"frequency_cm-1": 207, "symmetry": "Bg", "allowed_in": "Raman", "gruneisen_parameter": 0.59, "slope_cm-1_per_GPa": 1.9, "kinetic_energy_and_motion": "O 70%, S 22%; shifts SO₄ groups"}, {"frequency_cm-1": 237, "symmetry": "Au", "allowed_in": "infrared", "gruneisen_parameter": 0.67, "slope_cm-1_per_GPa": 2.5, "kinetic_energy_and_motion": "Ni 71%, O 27%"}, {"frequency_cm-1": 250, "symmetry": "Bg", "allowed_in": "Raman", "gruneisen_parameter": 1.02, "slope_cm-1_per_GPa": 4.0, "kinetic_energy_and_motion": "O 96%; turns SO₄ groups"}, {"frequency_cm-1": 252, "symmetry": "Ag", "allowed_in": "Raman", "gruneisen_parameter": 1.06, "slope_cm-1_per_GPa": 4.2, "kinetic_energy_and_motion": "O 92%; turns SO₄ groups"}, {"frequency_cm-1": 256, "symmetry": "Bu", "allowed_in": "infrared", "gruneisen_parameter": 0.68, "slope_cm-1_per_GPa": 2.8, "kinetic_energy_and_motion": "O 44%, Ni 34%, H 19%"}, {"frequency_cm-1": 274, "symmetry": "Bg", "allowed_in": "Raman", "gruneisen_parameter": 1.75, "slope_cm-1_per_GPa": 7.5, "kinetic_energy_and_motion": "O 76%, H 15%; shifts H₂O groups"}, {"frequency_cm-1": 299, "symmetry": "Ag", "allowed_in": "Raman", "gruneisen_parameter": 1.13, "slope_cm-1_per_GPa": 5.3, "kinetic_energy_and_motion": "O 89%; shifts H₂O groups"}, {"frequency_cm-1": 300, "symmetry": "Bu", "allowed_in": "infrared", "gruneisen_parameter": 1.72, "slope_cm-1_per_GPa": 8.2, "kinetic_energy_and_motion": "O 65%, Ni 21%"}, {"frequency_cm-1": 301, "symmetry": "Au", "allowed_in": "infrared", "gruneisen_parameter": 1.08, "slope_cm-1_per_GPa": 5.1, "kinetic_energy_and_motion": "Ni 54%, O 40%; stretches Ni–O"}, {"frequency_cm-1": 307, "symmetry": "Bu", "allowed_in": "infrared", "gruneisen_parameter": 0.96, "slope_cm-1_per_GPa": 4.6, "kinetic_energy_and_motion": "O 61%, Ni 32%; stretches Ni–O"}, {"frequency_cm-1": 360, "symmetry": "Au", "allowed_in": "infrared", "gruneisen_parameter": 1.43, "slope_cm-1_per_GPa": 8.1, "kinetic_energy_and_motion": "O 64%, Ni 29%; shifts H₂O groups"}, {"frequency_cm-1": 370, "symmetry": "Bg", "allowed_in": "Raman", "gruneisen_parameter": 2.02, "slope_cm-1_per_GPa": 11.8, "kinetic_energy_and_motion": "O 89%; shifts H₂O groups"}, {"frequency_cm-1": 372, "symmetry": "Bu", "allowed_in": "infrared", "gruneisen_parameter": 2.48, "slope_cm-1_per_GPa": 14.6, "kinetic_energy_and_motion": "O 79%; shifts H₂O groups"}, {"frequency_cm-1": 411, "symmetry": "Ag", "allowed_in": "Raman", "gruneisen_parameter": 0.23, "slope_cm-1_per_GPa": 1.5, "kinetic_energy_and_motion": "O 99%; bends SO₄ groups"}, {"frequency_cm-1": 421, "symmetry": "Au", "allowed_in": "infrared", "gruneisen_parameter": 0.31, "slope_cm-1_per_GPa": 2.1, "kinetic_energy_and_motion": "O 98%; bends SO₄ groups"}, {"frequency_cm-1": 520, "symmetry": "Ag", "allowed_in": "Raman", "gruneisen_parameter": 0.5, "slope_cm-1_per_GPa": 4.1, "kinetic_energy_and_motion": "O 97%; bends SO₄ groups"}, {"frequency_cm-1": 542, "symmetry": "Au", "allowed_in": "infrared", "gruneisen_parameter": 0.51, "slope_cm-1_per_GPa": 4.4, "kinetic_energy_and_motion": "O 94%; bends SO₄ groups"}, {"frequency_cm-1": 591, "symmetry": "Bu", "allowed_in": "infrared", "gruneisen_parameter": 0.16, "slope_cm-1_per_GPa": 1.5, "kinetic_energy_and_motion": "O 69%, S 27%; bends SO₄ groups"}, {"frequency_cm-1": 603, "symmetry": "Bg", "allowed_in": "Raman", "gruneisen_parameter": 0.19, "slope_cm-1_per_GPa": 1.8, "kinetic_energy_and_motion": "O 52%, H 32%, S 16%; bends SO₄ groups"}, {"frequency_cm-1": 611, "symmetry": "Bg", "allowed_in": "Raman", "gruneisen_parameter": 0.22, "slope_cm-1_per_GPa": 2.1, "kinetic_energy_and_motion": "O 76%, S 23%; bends SO₄ groups"}, {"frequency_cm-1": 618, "symmetry": "Bu", "allowed_in": "infrared", "gruneisen_parameter": 0.22, "slope_cm-1_per_GPa": 2.2, "kinetic_energy_and_motion": "O 57%, H 21%, S 18%; bends SO₄ groups"}, {"frequency_cm-1": 618, "symmetry": "Au", "allowed_in": "infrared", "gruneisen_parameter": 0.27, "slope_cm-1_per_GPa": 2.6, "kinetic_energy_and_motion": "O 77%, S 21%; bends SO₄ groups"}, {"frequency_cm-1": 619, "symmetry": "Ag", "allowed_in": "Raman", "gruneisen_parameter": 0.29, "slope_cm-1_per_GPa": 2.9, "kinetic_energy_and_motion": "O 79%, S 21%; bends SO₄ groups"}, {"frequency_cm-1": 711, "symmetry": "Bg", "allowed_in": "Raman", "gruneisen_parameter": 0.4, "slope_cm-1_per_GPa": 4.5, "kinetic_energy_and_motion": "H 51%, O 43%; turns H₂O groups"}, {"frequency_cm-1": 719, "symmetry": "Bu", "allowed_in": "infrared", "gruneisen_parameter": 0.47, "slope_cm-1_per_GPa": 5.3, "kinetic_energy_and_motion": "H 57%, O 38%; turns H₂O groups"}, {"frequency_cm-1": 942, "symmetry": "Bu", "allowed_in": "infrared", "gruneisen_parameter": 0.13, "slope_cm-1_per_GPa": 1.9, "kinetic_energy_and_motion": "H 67%, O 26%; turns H₂O groups"}, {"frequency_cm-1": 987, "symmetry": "Au", "allowed_in": "infrared", "gruneisen_parameter": 0.33, "slope_cm-1_per_GPa": 5.2, "kinetic_energy_and_motion": "H 72%, O 27%; turns H₂O groups"}, {"frequency_cm-1": 998, "symmetry": "Ag", "allowed_in": "Raman", "gruneisen_parameter": 0.31, "slope_cm-1_per_GPa": 4.8, "kinetic_energy_and_motion": "O 81%; stretches S–O symmetrically"}, {"frequency_cm-1": 999, "symmetry": "Bg", "allowed_in": "Raman", "gruneisen_parameter": 0.24, "slope_cm-1_per_GPa": 3.7, "kinetic_energy_and_motion": "H 88%; turns H₂O groups"}, {"frequency_cm-1": 1001, "symmetry": "Au", "allowed_in": "infrared", "gruneisen_parameter": 0.25, "slope_cm-1_per_GPa": 3.9, "kinetic_energy_and_motion": "O 69%, H 26%; stretches S–O"}, {"frequency_cm-1": 1020, "symmetry": "Ag", "allowed_in": "Raman", "gruneisen_parameter": 0.33, "slope_cm-1_per_GPa": 5.3, "kinetic_energy_and_motion": "H 83%; turns H₂O groups"}, {"frequency_cm-1": 1066, "symmetry": "Bg", "allowed_in": "Raman", "gruneisen_parameter": 0.28, "slope_cm-1_per_GPa": 4.7, "kinetic_energy_and_motion": "O 55%, S 44%; stretches S–O antisymmetrically"}, {"frequency_cm-1": 1082, "symmetry": "Bu", "allowed_in": "infrared", "gruneisen_parameter": 0.35, "slope_cm-1_per_GPa": 5.9, "kinetic_energy_and_motion": "O 44%, S 35%, H 20%; stretches S–O antisymmetrically"}, {"frequency_cm-1": 1093, "symmetry": "Ag", "allowed_in": "Raman", "gruneisen_parameter": 0.24, "slope_cm-1_per_GPa": 4.2, "kinetic_energy_and_motion": "O 62%, S 37%; stretches S–O antisymmetrically"}, {"frequency_cm-1": 1110, "symmetry": "Au", "allowed_in": "infrared", "gruneisen_parameter": 0.2, "slope_cm-1_per_GPa": 3.5, "kinetic_energy_and_motion": "O 61%, S 38%; stretches S–O antisymmetrically"}, {"frequency_cm-1": 1157, "symmetry": "Bu", "allowed_in": "infrared", "gruneisen_parameter": 0.25, "slope_cm-1_per_GPa": 4.6, "kinetic_energy_and_motion": "O 54%, S 42%; stretches S–O antisymmetrically"}, {"frequency_cm-1": 1201, "symmetry": "Bg", "allowed_in": "Raman", "gruneisen_parameter": 0.22, "slope_cm-1_per_GPa": 4.1, "kinetic_energy_and_motion": "O 54%, S 43%; stretches S–O antisymmetrically"}, {"frequency_cm-1": 1576, "symmetry": "Ag", "allowed_in": "Raman", "gruneisen_parameter": -0.22, "slope_cm-1_per_GPa": -5.6, "kinetic_energy_and_motion": "H 94%; bends H₂O groups"}, {"frequency_cm-1": 1591, "symmetry": "Au", "allowed_in": "infrared", "gruneisen_parameter": -0.19, "slope_cm-1_per_GPa": -4.8, "kinetic_energy_and_motion": "H 94%; bends H₂O groups"}, {"frequency_cm-1": 3235, "symmetry": "Bu", "allowed_in": "infrared", "gruneisen_parameter": -0.28, "slope_cm-1_per_GPa": -14.1, "kinetic_energy_and_motion": "H 92%; stretches O–H antisymmetrically"}, {"frequency_cm-1": 3240, "symmetry": "Bg", "allowed_in": "Raman", "gruneisen_parameter": -0.27, "slope_cm-1_per_GPa": -13.8, "kinetic_energy_and_motion": "H 92%; stretches O–H antisymmetrically"}, {"frequency_cm-1": 3243, "symmetry": "Ag", "allowed_in": "Raman", "gruneisen_parameter": -0.19, "slope_cm-1_per_GPa": -9.8, "kinetic_energy_and_motion": "H 96%; stretches O–H symmetrically"}, {"frequency_cm-1": 3253, "symmetry": "Au", "allowed_in": "infrared", "gruneisen_parameter": -0.18, "slope_cm-1_per_GPa": -9.3, "kinetic_energy_and_motion": "H 96%; stretches O–H symmetrically"}], "bulk_modulus_GPa": 63, "percent_change_of_axes_for_1_percent_of_volume": {"a": 0.16, "b": 0.38, "c": 0.29}}, "measured": ["Measured: bulk modulus 63.4 GPa (single crystal, single-crystal XRD in a diamond-anvil cell to 2.3 GPa).", "Measured: bulk modulus 60 GPa (monoclinic kieserite type (alpha), high-pressure crystallography)."], "structure": {"cell": {"a": 6.762, "b": 7.693, "c": 7.409, "beta": 116.82}, "sites": [["Ni", "4c", 0.25, 0.25, 0], ["H", "8f", 0.0871, 0.0454, 0.7038], ["S", "4e", 0, 0.4107, 0.25], ["O", "4e", 0, 0.8793, 0.25], ["O", "8f", 0.0162, 0.302, 0.0943], ["O", "8f", 0.2009, 0.4767, 0.8425]], "relaxed_in": "r²SCAN+U (U = 2.4 eV on Ni)", "starting_structure": "a measured one from the Crystallography Open Database"}, "ground_state": {"method": "r²SCAN+U", "program": "dft", "energy_above_hull_meV_per_atom": 0, "magnetic_order": "antiferromagnetic"}, "notes_on_the_results": {"notes": ["A separate calculation of its harmonic spectrum, by frozen waves, found no imaginary mode at its own wavevectors."]}, "run_times": {"this_property": ["r²SCAN+U relaxation in a fixed cell, 7 runs (36 atoms, 120 k-points, spin-polarised): from 33 s (2 steps) to 74 s (6 steps) on 16 vCPUs (Intel Xeon), summing to 7.2 min.", "r²SCAN+U finite-difference Γ-point phonons with their ground state, 3 runs (36 atoms, 36 k-points, spin-polarised): 8.0 to 13 min each on 16 vCPUs (Intel Xeon), summing to 31 min.", "Together these used 10 vCPU-hours."]}}